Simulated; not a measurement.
{"formula": "CaSiF6·2H2O", "space_group": "P2_1/c", "property": "band gap", "method": {"name": "HSE06, without phonons or spin–orbit coupling, but for the values that name the coupling", "program": "dft"}, "notes": ["Coordinates of k are in the reciprocal axes of the conventional cell."], "values": {"band_gap_eV": 8.95, "gap_type": "indirect", "valence_top_at": "zone-boundary point k = (0.5, 0.5, 0)", "conduction_bottom_at": "Γ", "least_direct_gap_eV": 8.98, "least_direct_gap_at": "Γ", "band_gap_with_spin_orbit_eV": 8.95}, "structure": {"cell": {"a": 5.68, "b": 9.107, "c": 11.133, "beta": 111.25}, "sites": [["Ca", "4e", 0.2065, 0.1864, 0.0467], ["H", "4e", 0.2322, 0.5978, 0.6762], ["H", "4e", 0.3347, 0.6469, 0.5707], ["H", "4e", 0.3413, 0.6406, 0.9511], ["H", "4e", 0.4721, 0.13, 0.4072], ["Si", "4e", 0.1357, 0.5379, 0.2345], ["O", "4e", 0.2126, 0.5816, 0.5868], ["O", "4e", 0.4754, 0.6931, 0.018], ["F", "4e", 0.0073, 0.6563, 0.3121], ["F", "4e", 0.0274, 0.6408, 0.1001], ["F", "4e", 0.1433, 0.5549, 0.8156], ["F", "4e", 0.2458, 0.0647, 0.8701], ["F", "4e", 0.2629, 0.0835, 0.6604], ["F", "4e", 0.4082, 0.6379, 0.2843]], "relaxed_in": "r²SCAN", "starting_structure": "a calculated one from the Materials Project"}, "ground_state": {"method": "r²SCAN", "program": "dft", "energy_above_hull_meV_per_atom": 0, "band_gap_eV": 7.6, "magnetic_order": "none"}, "notes_on_the_results": {"notes": ["Spin–orbit coupling doesn't change the gap in r²SCAN on this structure, and so is taken not to change HSE06's."], "on_the_method": {"known_error": "In our tests on 19 crystals other than halides to which it gave over 6 eV, HSE06 missed the measured gap, mostly an edge of absorption, by 0.65 eV on average, and was usually too narrow."}}, "run_times": {"this_property": ["HSE06 single point with band energies (56 atoms, 12 k-points, bands at 7 k-points): 40 s on 16 vCPUs (AMD EPYC).", "r²SCAN+SOC single point with band energies (56 atoms, 16 k-points, with a search for the band edges over many further k-points): 40 s on 16 vCPUs (AMD EPYC).", "Together these used 21 vCPU-minutes.", "Of these, the runs added for a study of the band edges with spin–orbit coupling (methods run: r²SCAN+SOC) used 11 vCPU-minutes.", "A calculation may also rest on runs that weren't added for it."]}}